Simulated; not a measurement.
{"formula": "Zn2GeBr6", "space_group": "C2/c", "property": "relaxed structure and formation energy", "method": {"name": "r²SCAN+rVV10", "program": "dft"}, "notes": ["A learned potential took the relaxation's first steps, and DFT finished it. No distortion of lower symmetry was looked for, except any that an order of spins or orbitals brings, so the crystal may be unstable against one.", "The hull is built from a list of measured and predicted phases of these elements, in the same method. Most of those were relaxed by a learned potential and then loosely by DFT, which in a few left the potential's cell as it was.", "A label such as Br1 counts that element's sites, in the structure's order.", "The formation energy is relative to hcp Zn, diamond Ge and solid Br₂.", "Our list of phases has no other structure of this formula, so none was compared.", "The gap of a halide in r²SCAN+rVV10 is typically 25 to 35% too narrow, by our tests."], "values": {"formation_energy_eV_per_atom": -0.823, "energy_above_hull_meV_per_atom": 39, "cohesive_energy_eV_per_atom": 2.64, "band_gap_eV": 3.03, "gap_is_direct": true, "least_direct_gap_eV": 3.03, "density_g_per_cm3": 4.29, "volume_Å3_per_atom": 29.4, "magnetic_order": "none", "dimensions_of_bonding": 3, "is_polar": false, "nearest_neighbours_Å": {"Zn–Br": 2.36, "Ge–Br": 2.59}, "neighbours": {"Zn": "4 Br at 2.36 to 2.46 Å [ZnBr₄ tetrahedron, angles 101 to 116°]", "Ge": "6 Br (2 at 2.59, 2 at 2.80 and 2 at 3.21 Å)", "Br1": "1 Zn at 2.41 Å and 1 Ge at 2.59 Å (Zn–Br–Ge 116°)", "Br2": "1 Zn at 2.36 Å and 1 Ge at 2.80 Å (Zn–Br–Ge 91°)", "Br3": "2 Zn at 2.44 and 2.46 Å (111° apart) and 1 Ge at 3.21 Å"}, "shortest_distances_of_other_pairs_Å": {"Zn–Ge": 3.68}, "lowest_mixture_of_other_formulas": [{"formula": "ZnBr2", "space_group": "I4_1/acd", "share_of_atoms": 0.667, "formation_energy_eV_per_atom": -1.011, "structure_is_from": "the Materials Project"}, {"formula": "GeBr2", "space_group": "P2_1/c", "share_of_atoms": 0.333, "formation_energy_eV_per_atom": -0.563, "structure_is_from": "the Materials Project"}], "energy_above_that_mixture_meV_per_atom": 39}, "structure": {"cell": {"a": 14.114, "b": 12.396, "c": 6.624, "beta": 114.05}, "sites": [["Zn", "8f", 0.2027, 0.0933, 0.1201], ["Ge", "4e", 0, 0.7256, 0.25], ["Br", "8f", 0.1118, 0.4219, 0.6756], ["Br", "8f", 0.1294, 0.2507, 0.1982], ["Br", "8f", 0.138, 0.0739, 0.7204]], "relaxed_in": "r²SCAN+rVV10", "before_relaxation": {"source": "a calculated one from the Alexandria database", "space_group": "C2/c", "cell": {"a": 14.394, "b": 13.149, "c": 6.995, "beta": 113.3}, "sites": [["Zn", "8f", 0.2101, 0.0908, 0.1311], ["Ge", "4e", 0, 0.7362, 0.25], ["Br", "8f", 0.1068, 0.4057, 0.6658], ["Br", "8f", 0.1251, 0.24, 0.1749], ["Br", "8f", 0.153, 0.0667, 0.7518]]}}, "notes_on_the_results": {"notes": ["Through its 4 Br, Zn shares an edge with 1 Ge, and corners with 2 Zn (Zn–Br–Zn 111°) and 2 Ge. Through its 6 Br, Ge shares edges with 2 Zn, and corners with 4 Zn.", "No moments survive from a start with parallel spins.", "The band gap is direct, at the zone-boundary point k = (1, 0, 0). Here k is in the reciprocal axes of the conventional cell."], "on_the_method": {"known_error": "On compounds with a large volume per atom in our tests, it missed measured formation enthalpies by 0.06 eV per atom and volumes by 1.7% on average. Its competing phases and elements may have used any of our builds. Put on one zero, their energies agreed within 0.13 meV per atom in nine of ten, but about one magnetic run in fifty ended in another state."}}, "run_times": {"relaxation_and_ground_state": ["The learned potential PET-MAD, first guess at the structure, which DFT may not use (18 atoms): 15 s on 4 vCPUs (AMD EPYC).", "r²SCAN+rVV10 single point, 2 runs (18 atoms): 7 s (81 k-points) and 10 s (18 k-points, spin-polarised) on 16 vCPUs (Intel Xeon).", "r²SCAN+rVV10 relaxation (18 atoms, 18 k-points, 7 steps): 14 s on 16 vCPUs (Intel Xeon).", "r²SCAN+rVV10 single point with band energies, 3 runs (18 atoms, 18 k-points): from 12 s (bands at 41 k-points) to 33 s (bands at 30 k-points) on 16 vCPUs (Intel Xeon), summing to 62 s.", "Together these used 26 vCPU-minutes."]}}